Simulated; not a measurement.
{"formula": "BeTe", "space_group": "F-43m", "property": "the volume at which its energy is least, and the bulk modulus", "method": {"name": "AFQMC on the volume, starting from the crystal as relaxed in r²SCAN", "program": "Our DFT code; VASP 6.6.1", "by_quantity": ["bulk modulus: AFQMC, under hydrostatic pressure; in a supercell of 8 atoms, carried to the infinite crystal by the RPA", "volume: AFQMC; in a supercell of 8 atoms, carried to the infinite crystal by the RPA"], "in_general": "Auxiliary-field quantum Monte Carlo (AFQMC), without a constraint, in a supercell of up to 168 electrons, carried to the infinite crystal by Hartree–Fock and the random-phase approximation (RPA). It takes three volumes, without vibrations. For twelve simple crystals its volumes lay 0.9% above the measurements in Goldzak et al. (2022) on average, and r²SCAN's 1.2%. Its bulk moduli missed by 2% (at most 8%), and r²SCAN's by 3%. Our DFT code does the random walk, with harder atomic datasets than a ground state's, at their own cutoff. VASP gives Hartree–Fock and the RPA. Our own scripts choose the supercells, extrapolate in the basis and the k-mesh, and add the parts.", "caveats": ["Our DFT code calculated the energy by auxiliary-field quantum Monte Carlo (AFQMC) at 20.48, 22.64 and 25.02 Å³ per atom, in a supercell of 8 atoms at one k-point, with a basis made from PBEsol's orbitals. VASP carried it to the infinite crystal by the random-phase approximation (RPA) on Hartree–Fock orbitals.", "The errors are judged from the walk's noise, and from our tests on other crystals against measurements and in larger supercells."]}, "notes": ["Our DFT code calculated the energy by auxiliary-field quantum Monte Carlo (AFQMC) at 20.48, 22.64 and 25.02 Å³ per atom, in a supercell of 8 atoms at one k-point, with a basis made from PBEsol's orbitals. VASP carried it to the infinite crystal by the random-phase approximation (RPA) on Hartree–Fock orbitals.", "The errors are judged from the walk's noise, and from our tests on other crystals against measurements and in larger supercells. The curve's shape is r²SCAN's: the volume takes only its slope from AFQMC, and the bulk modulus its curvature too."], "values": {"volume_by_AFQMC_in_Å³_per_atom": 22.31, "correction_by_AFQMC_to_the_volume_in_%": -1.5, "bulk_modulus_by_AFQMC_in_GPa": 62}, "structure": {"cell": {"a": 5.658}, "sites": [["Be", "4a", 0, 0, 0], ["Te", "4c", 0.25, 0.25, 0.25]], "relaxed_in": "r²SCAN", "starting_structure": "a calculated one from the Materials Project"}, "notes_on_the_results": {"notes": ["Volume by AFQMC: 22.31 ± 0.24 Å³ per atom, with the atoms at rest, which is 1.5% smaller than r²SCAN's 22.64. That makes a = 5.631 ± 0.021 Å.", "Bulk modulus by AFQMC: 62 ± 5 GPa, at that volume. On the same path r²SCAN gives 59 GPa, at its own volume.", "From the smallest volume to the largest, AFQMC's energy changes by 19 meV per atom, and r²SCAN's by −5. Of AFQMC's, Hartree–Fock gives −109, the RPA's correlation 138 and the walk −11.", "Found in the same way, and set against r²SCAN's, the volume with Hartree–Fock alone is over 5% larger, and with the RPA on Hartree–Fock orbitals it is about 2% smaller."], "on_the_method": {"uncertainty_of_the_calculation": {"bulk modulus": "5.0 GPa", "volume": "0.24 Å³ per atom"}}}, "run_times": {"this_calculation": ["Our DFT code, PBEsol ground state (2 atoms, 80 k-points): 2 s on 4 vCPUs (Intel Xeon).", "Our DFT code, r²SCAN relaxation in a fixed cell, 3 runs (2 atoms, 9×9×9 k-mesh, 1 step): 3 to 6 s each on 4 vCPUs (Intel Xeon), summing to 12 s.", "Our DFT code, free-projection AFQMC energy with its PBEsol orbitals, 3 runs (8 atoms, 1 k-point, 32 correlated electrons, 104 orbitals): from 97 s (statistical error of 0.5 meV per atom) to 2.0 min (statistical error of 0.6 meV per atom) on 16 vCPUs, summing to 5.7 min."]}}